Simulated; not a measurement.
{"formula": "CuAlS2", "space_group": "P-4m2", "property": "point defect", "of": {"defect": "interstitial H"}, "method": {"name": "HSE06 supercell at one k-point, with the atoms held where r²SCAN left them after a search in PBEsol, and corrected for its size", "program": "VASP 6.6.1, with our DFT code for the band gap and the permittivities, and pydefect 0.10.1 for the correction", "known_error": "Hydrogen's levels were 0.09 eV from measured ones on average in eight semiconductors."}, "notes": ["Charges from +1 to −1 were calculated, in a supercell of 48 atoms whose images lie 9.9 Å apart. There, at one mean-value k-point, away from Γ, VASP relaxed eleven defect structures with PBEsol, and then, with r²SCAN, the best at each charge that the defect held. A relaxation stops, often at its first step in the second functional, once it is predicted to gain under 4 meV more in the first or 8 meV in the second, and that gain is counted. One that runs out of steps may have up to 50 meV left. The size correction (after Kumagai and Oba) uses a static permittivity of 7.7 to 8.2 by axis.", "Only its likeliest places were calculated, so a lower one may have been missed. Only the nearest neighbours are listed, so longer bonds may be left out.", "The remaining notes are on the crystal's structure and ground state.", "r²SCAN puts Cu's and Ag's filled d levels too high, so such a compound's gap is typically 0.6 to 1.1 eV too narrow, and can close."], "caution": "Some of these results are doubtful; see the notes after them.", "structure": {"cell": {"a": 3.709, "c": 5.326}, "sites": [["Cu", "1a", 0, 0, 0], ["Al", "1c", 0.5, 0.5, 0.5], ["S", "2g", 0, 0.5, 0.2529]], "relaxed_in": "r²SCAN", "starting_structure": "a calculated one from the Open Quantum Materials Database"}, "values": {"host_band_gap_eV": 2.76, "stable_charges": [1, -1], "transition_levels": [{"charges": "+1/-1", "above_valence_band_eV": 1.1, "below_conduction_band_eV": 1.66}]}, "ground_state": {"method": "r²SCAN", "program": "our DFT code", "energy_above_hull_meV_per_atom": 13, "magnetic_order": "none"}, "notes_on_the_results": {"notes": ["VASP then ran HSE06 on four of the defect's structures and on the perfect cell, with the atoms held. Those are the states that were stable in r²SCAN or might become so, and the hybrid hasn't tested any other charge. The valence-band top is the perfect cell's highest level, moved by r²SCAN's step from its k-point to the true top, and the gap of 2.8 eV is HSE06's by our DFT code.", "As the Fermi level rises through the gap, the defect's charge goes from +1 to −1. (+1/−1) lies 1.10 eV above the valence-band top and 1.66 eV below the conduction-band bottom. It takes more than one electron at once (negative U), and there the charge 0 lies 0.31 eV higher.", "Counting from the valence-band top, the study from r²SCAN's energies, in the same gap, has (+1/−1) at 1.10 eV.", "At a charge of +1, it has 1 S at 1.36 Å, and one Cu atom has moved 0.7 Å away from it. At a charge of −1, it has 2 Al at 1.71 Å.", "HSE06 often makes so wide a gap too narrow, by a few tenths of an eV or, in the widest, by over 2 eV, so levels may lie further from one edge or both than is given, and one just inside the true gap may be missed.", "The remaining notes are on the crystal's structure and ground state.", "The crystal lies 13 meV per atom above another structure of this formula, a measured one (COD 9009930) in space group I-42d."]}, "run_times": {"this_property": ["Our DFT code, r²SCAN single point (4 atoms, 108 k-points): 5 s on 4 vCPUs (AMD EPYC).", "Our DFT code, HSE06 single point with band energies (4 atoms, 108 k-points, bands at 1 k-point): 11 s on 16 vCPUs (AMD EPYC).", "Our DFT code, r²SCAN single point with band energies (4 atoms, 256 k-points, bands at 4 k-points): 6 s on 4 vCPUs (AMD EPYC).", "Our DFT code, r²SCAN DFPT Γ-point phonons, permittivity and Born charges with their ground state (4 atoms, 192 k-points, further k-points of its own for the field's response): 41 s on 4 vCPUs (AMD EPYC).", "pydefect, finite-size charge corrections, 18 runs: 2 to 3 s each on 4 vCPUs, summing to 37 s.", "Its runs, timed or not, include those on the perfect crystal, and the semilocal search for the defect's structures."]}}